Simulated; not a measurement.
{"formula": "SrZn2As2", "space_group": "P-3m1", "property": "surface energy and band edges", "of": {"face": "(0 0 0 1)", "termination": "Zn, with As at 0.72 Å beneath it as cut"}, "method": {"name": "r²SCAN on a slab, with HSE06 for the band edges that are marked so", "program": "dft", "known_error": "In our tests on ten faces, ionisation energies were on average 0.4 eV off in HSE06 and 0.8 in r²SCAN, and up to 1.1 and 1.7 too low (MgO), and seven faces' affinities 0.3 and 0.4 eV off on average, and up to 0.9 and 1.2; the surface energy is untested."}, "notes": ["The cut breaks 13.0 Zn–As (2.59 Å) bonds per nm², besides 19.5 Zn–Zn (3.07 Å) contacts, for the two new faces together.", "The slab is bare and stoichiometric. A learned potential (PET-OMat) chose its cut and starting positions, from which r²SCAN relaxed it, with its middle held. A reconstruction may have been missed."], "caution": "The crystal's structure or ground state is in some doubt; see the notes after the results.", "structure": {"cell": {"a": 4.214, "c": 7.271}, "sites": [["Sr", "1a", 0, 0, 0], ["Zn", "2d", "1/3", "2/3", 0.3713], ["As", "2d", "1/3", "2/3", 0.7278]], "relaxed_in": "r²SCAN", "starting_structure": "a calculated one from the Materials Project", "slab": {"atoms": 15, "thickness_A": 21.8, "surface_cell": {"a": 4.21, "b": 4.21, "gamma": 120.0}}}, "values": {"surface_energy_J_per_m2": 0.51, "ionisation_energy_eV": 4.61, "electron_affinity_eV": 3.89, "ionisation_energy_hse06_eV": 4.69, "electron_affinity_hse06_eV": 3.54, "gap_at_face_eV": 0.72, "tensile_surface_stress_averaged_over_directions_N_per_m": 0.7, "outer_atoms_move_out_from_slab_middle_A": {"Zn": -0.25}}, "ground_state": {"method": "r²SCAN", "program": "dft", "energy_above_hull_meV_per_atom": 0, "magnetic_order": "none"}, "notes_on_the_results": {"notes": ["The remaining notes are on the crystal's structure and ground state.", "Learned potentials relaxed some other structures of this formula and put them higher, and DFT didn't calculate them, so one may still be lower.", "At its size, the gap in r²SCAN is typically 20 to 40% too narrow, by our tests, and can be under half the real one."]}, "run_times": {"this_property": ["The learned potential PET-OMat, first guess at the structure, which DFT may not use (5 atoms): 7 s on 4 vCPUs (Intel Xeon).", "The learned potential PET-OMat, screening and relaxations of candidate slabs, 3 runs (at most 128 atoms): from 16 s (1 face) to 2.5 min (12 faces) on 16 vCPUs (AMD EPYC), summing to 3.3 min.", "r²SCAN relaxation in a fixed cell (25 atoms, 18 k-points, cell with vacuum, 4 steps): 94 s on 4 vCPUs (Intel Xeon Platinum 8259CL).", "r²SCAN single point, 4 runs: from 4 s (5 atoms, 245 k-points) to 70 s (25 atoms, 28 k-points, cell with vacuum) on 4 vCPUs, summing to 90 s.", "r²SCAN relaxation in a fixed cell, 6 runs (cell with vacuum): from 8 s (15 atoms, 36 k-points, 2 steps) to 98 s (80 atoms, 9 k-points, 5 steps) on 16 vCPUs, summing to 4.2 min.", "r²SCAN relaxation in a fixed cell (10 atoms, 36 k-points, cell with vacuum, 3 steps): 14 s on 4 vCPUs (Intel Xeon).", "r²SCAN single point, 6 runs (cell with vacuum): from 18 s (60 atoms, 4 k-points) to 87 s (60 atoms, 12 k-points) on 16 vCPUs, summing to 5.1 min.", "r²SCAN single point, 6 runs: from 6 s (10 atoms, 16 k-points, cell with vacuum) to 44 s (30 atoms, 8 k-points, cell with vacuum) on 4 vCPUs (Intel Xeon), summing to 2.3 min.", "r²SCAN single point with band energies, 3 runs (cell with vacuum): from 64 s (40 atoms, 21 k-points, bands at 21 k-points) to 2.4 min (80 atoms, 12 k-points, bands at 14 k-points) on 16 vCPUs (Intel Xeon), summing to 4.7 min.", "r²SCAN single point with band energies, 2 runs: 8 s (5 atoms, 196 k-points, bands at 1 k-point) and 31 s (15 atoms, 49 k-points, bands at 16 k-points, cell with vacuum) on 4 vCPUs (Intel Xeon).", "HSE06 single point with band energies (5 atoms, 196 k-points, bands at 2 k-points): 15 s on 16 vCPUs (Intel Xeon 6975P-C).", "HSE06 single point, 4 runs (cell with vacuum): from 12 s (10 atoms, 16 k-points) to 4.9 min (60 atoms, 4 k-points) on 16 vCPUs (Intel Xeon), summing to 7.6 min.", "Together these used 7.1 vCPU-hours.", "These runs were for 4 cuts of its faces together."]}}